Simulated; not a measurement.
{"formula": "YSc2Al3", "space_group": "P4/mmm", "property": "Bader charges", "method": {"name": "r²SCAN, with Bader's analysis of the density", "program": "our DFT code", "known_error": "In our tests on over 100 crystals, our DFT code's and VASP's mean charges of an element differed by 0.01 e in the median, and by about 0.3 e at most, in perchlorates, where our DFT code's match a calculation with all the electrons."}, "notes": ["Sites are numbered by element in the order of the structure's list, and are given only where an element's atoms differ by 0.05 e or more.", "A Bader charge is not an oxidation state: in a salt it's usually smaller, and in an alloy it also counts how the atoms share the space.", "Our own script averages the atoms' charges, and gives any maximum of the density on a bond between two like atoms of a non-metal or metalloid to those atoms.", "Electrons between the atoms, as in an electride, count as an atom's unless the density has a maximum there."], "structure": {"cell": {"a": 3.453, "c": 10.332}, "sites": [["Y", "1a", 0, 0, 0], ["Sc", "2g", 0, 0, 0.342], ["Al", "1d", 0.5, 0.5, 0.5], ["Al", "2h", 0.5, 0.5, 0.1874]], "relaxed_in": "r²SCAN", "starting_structure": "a calculated one from the Alexandria database"}, "values": {"mean_charges_e": {"Y": 1.3, "Sc": 1.29, "Al": -1.29}, "charges_of_unlike_sites_e": {"Al1": -1.22, "Al2": -1.33}, "mean_basin_volumes_Å3": {"Y": 17.5, "Sc": 12.7, "Al": 26.7}}, "ground_state": {"method": "r²SCAN", "program": "our DFT code", "energy_above_hull_meV_per_atom": 27, "magnetic_order": "none"}, "run_times": {"this_property": ["Our DFT code, r²SCAN single point with Bader charges (6 atoms, 726 k-points): 10 s on 4 vCPUs (AMD EPYC)."]}}